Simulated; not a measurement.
{"formula": "CaMgRuH6", "space_group": "F-43m", "property": "band gap", "method": {"name": "HSE06, without phonons or spin–orbit coupling, but for the values that name the coupling", "program": "dft", "known_error": "In our tests on 13 compounds of Ru, Rh or Os without moments, to which it gave under 2.3 eV, HSE06's gap was always wider than the measured one, by 0.35 eV on average."}, "notes": ["If this gap lies between the filled and the empty d levels of Ru, excitations within that shell can absorb light far below it."], "structure": {"cell": {"a": 6.906}, "sites": [["Ca", "4a", 0, 0, 0], ["Mg", "4b", 0.5, 0.5, 0.5], ["Ru", "4c", 0.25, 0.25, 0.25], ["H", "24g", 0.0056, 0.25, 0.25]], "relaxed_in": "r²SCAN", "starting_structure": "a calculated one, made by putting other elements into a structure from the Materials Project or the Crystallography Open Database and relaxing it with the learned potential PET-OMat"}, "values": {"band_gap_eV": 4.15, "gap_type": "direct", "valence_top_at": "X", "conduction_bottom_at": "X", "least_direct_gap_eV": 4.15, "band_gap_with_spin_orbit_eV": 4.09}, "ground_state": {"method": "r²SCAN", "program": "dft", "energy_above_hull_meV_per_atom": 19, "band_gap_eV": 3.1, "magnetic_order": "none"}, "notes_on_the_results": {"notes": ["The valence bands are as high at W, to within 0.01 eV.", "The gap with spin–orbit coupling is HSE06's, less the 0.06 eV that the coupling takes from the gap in r²SCAN on this structure."]}, "run_times": {"this_property": ["HSE06 single point with band energies (9 atoms, 4×4×4 k-mesh, bands at 1 k-point): 7 s on 16 vCPUs (Intel Xeon).", "r²SCAN+SOC single point with band energies (9 atoms, 5×5×5 k-mesh, with a search for the band edges over many further k-points): 8 s on 16 vCPUs (Intel Xeon).", "Together these used 4.0 vCPU-minutes.", "Of these, the runs added for a study of the band edges with spin–orbit coupling (methods run: r²SCAN+SOC) used 2.1 vCPU-minutes.", "A calculation may also rest on runs that weren't added for it."]}}